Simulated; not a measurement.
{"formula": "MgNiCuZn", "space_group": "F-43m", "property": "plasma frequency and Fermi velocity", "method": {"name": "r²SCAN", "program": "The DFT code and BoltzTraP2 26.3.1", "known_error": "In our tests on 28 metals, its plasma frequencies missed the measured ones by 13% in the median and were mostly too high, most of all in the magnets Fe and FeSn, at 1.7 and 2.6 times the measured."}, "notes": ["BoltzTraP2 interpolated the bands from 145 irreducible k-points. The sums over the Fermi surface are at 300 K, without spin–orbit coupling. The plasma frequency is Drude's, unscreened. All electrons are taken to have one mean free path λ, which isn't calculated. Correlations that make electrons heavier are left out."], "values": {"plasma_frequency_eV": 7.66, "rms_fermi_velocity_1e5_m_per_s": 8.61, "resistivity_times_mean_free_path_1e-16_ohm_m2": 7.31}, "structure": {"cell": {"a": 5.919}, "sites": [["Mg", "4a", 0, 0, 0], ["Ni", "4c", 0.25, 0.25, 0.25], ["Cu", "4d", 0.75, 0.75, 0.75], ["Zn", "4b", 0.5, 0.5, 0.5]], "relaxed_in": "r²SCAN", "starting_structure": "a calculated one from the Open Quantum Materials Database"}, "ground_state": {"method": "r²SCAN", "program": "dft", "energy_above_hull_meV_per_atom": 86, "magnetic_order": "none"}, "notes_on_the_results": {"notes": ["On their own k-mesh, these sums have 0.39 states per eV and atom at the Fermi level."]}, "run_times": {"this_property": ["r²SCAN single point with band energies, 3 runs (4 atoms, 1,024 k-points): from 9 s (bands at 56 k-points) to 17 s (bands at 320 k-points) on 4 vCPUs (Intel Xeon), summing to 37 s.", "BoltzTraP2, band interpolation and Boltzmann transport, 2 runs (4 atoms, 3 bands): 7 s (56 irreducible k-points) and 7 s (145 irreducible k-points) on 4 vCPUs (AMD EPYC).", "Together these used 3.4 vCPU-minutes."]}}